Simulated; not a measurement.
{"formula": "Sr4N2AtBr", "space_group": "R-3m", "property": "electric field gradients and quadrupole couplings", "method": {"name": "r²SCAN+rVV10", "program": "dft", "known_error": "In our tests on 74 crystals, 83 quadrupole couplings of various elements lay typically 10% from the measured ones, and within 25% four times in five, though small ones can be far off."}, "notes": ["The gradients are for atoms at rest. Vzz is the tensor's principal value of largest size. A coupling is the size of eQVzz/h, for the isotope's tabulated quadrupole moment Q (Stone, IAEA, INDC(NDS)-0833, 2021). A site's number counts its element's sites in the structure's order.", "Spin–orbit coupling is left out, which can move the gradients at and beside At. In our tests it moved some heavy elements' by next to nothing, and Bi's in Bi₂Se₃ by over half.", "We haven't compared a gradient at At with measurement, so the known error doesn't cover it.", "The remaining notes are on the crystal's structure and ground state.", "Nearly all the compounds of At from which the hull is built are copies of like elements' compounds, so a missing competing phase is likelier than usual.", "Spin–orbit coupling, left out unless a result names it, is strong in At. In our r²SCAN tests it raised four astatides' formation energies by 0.2 eV per At atom, lowered KAtF₄'s by as much, and narrowed the astatides' gaps by up to 0.9 eV.", "The gap in r²SCAN+rVV10 is typically 20 to 30% too narrow, by our tests.", "With spin–orbit coupling a gap in r²SCAN+rVV10 is usually too narrow, so it needn't be nearer the real one than the gap without."], "values": {"sites": {"Sr1": {"Vzz_1e21_V_per_m2": 3.64, "asymmetry": 0.0, "isotope": "87Sr", "quadrupole_coupling_size_MHz": 26.9, "highest_NQR_line_MHz": 4.48}, "Sr2": {"Vzz_1e21_V_per_m2": 3.35, "asymmetry": 0.0, "isotope": "87Sr", "quadrupole_coupling_size_MHz": 24.7, "highest_NQR_line_MHz": 4.12}, "N": {"Vzz_1e21_V_per_m2": 1.04, "asymmetry": 0.0, "isotope": "14N", "quadrupole_coupling_size_MHz": 0.512, "highest_NQR_line_MHz": 0.384}, "At": {"Vzz_1e21_V_per_m2": 49.6, "asymmetry": 0.0}, "Br": {"Vzz_1e21_V_per_m2": 5.33, "asymmetry": 0.0, "Vzz_axis": "along c", "isotope": "79Br", "quadrupole_coupling_size_MHz": 39.8, "highest_NQR_line_MHz": 19.9}}}, "structure": {"cell": {"a": 3.975, "c": 45.403}, "sites": [["Sr", "6c", 0, 0, 0.1163], ["Sr", "6c", 0, 0, 0.3916], ["N", "6c", 0, 0, 0.246], ["At", "3a", 0, 0, 0], ["Br", "3b", 0, 0, 0.5]], "relaxed_in": "r²SCAN+rVV10", "starting_structure": "a guess, made by putting other elements into another crystal's structure, with its cell estimated from like compounds, by learned potentials and a fit to DFT's volumes"}, "ground_state": {"method": "r²SCAN+rVV10", "program": "dft", "energy_above_hull_meV_per_atom": 4, "magnetic_order": "none"}, "notes_on_the_results": {"notes": ["By Löwdin's projections, Br's p orbital along the axis of Vzz holds 1.75 electrons, and the two across it 1.81 each on average. These counts move charge from anions to cations, so they compare only between sites with like neighbours, and to about 0.03 electron. In our tests an imbalance of under 0.2 electron followed the gradient poorly."]}, "run_times": {"this_property": ["r²SCAN+rVV10 single point with electric field gradients (8 atoms, 200 k-points): 16 s on 4 vCPUs (Intel Xeon).", "r²SCAN+rVV10 single point (8 atoms, 200 k-points): 25 s on 4 vCPUs (Intel Xeon).", "Together these used 2.7 vCPU-minutes."]}}